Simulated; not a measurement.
{"film": "Mo2N", "face": "β-Mo₂N(001)", "precursor": "MoO2Cl2", "co_reactants": ["H2", "NH3"], "about": "A calculated cycle of thermal atomic layer deposition (ALD), in growth on one face of the film itself, so it says nothing of nucleation on another material. Its values are calculated, and use a measurement only where they say so. The precursor and the process may never have been tried, and volatility wasn't calculated. * marks an adsorbed species, (g) a gas and (s) a solid. Formulas show which atoms are joined, and no multiple bonds.", "caveat": "In rev-vdW-DF2's tests of this slab with Cl, CO and an adatom, a finer k-mesh than the energies' moved an energy of adsorption by up to 0.03 eV (1.3%), a wider cell (where the site was the same) by 0.01 eV (0.4%), and more held layers by 0.01 eV (0.6%), where the percentages are of those energies' mean size. In rev-vdW-DF2 3.5% of the bulk crystal's phonon modes are imaginary, down to 125i cm⁻¹, so it may distort, though this slab didn't. By that functional's static energies this ending would take up more N wherever the film is stable, so a lone fragment here binds to a face that would probably be partly covered. Vibrations are taken on a rigid slab, so by the reduced mass the stretch of a bond to one of its N, other than H's, can be a quarter or more too low. The film is taken to be this form of the crystal, though it may grow in another, or be amorphous.", "series": ["Thermal ALD on β-Mo₂N(001) with H2 and then NH3, in which the metal's precursor changes", "Thermal ALD on β-Mo₂N(001) from MoO2Cl2, in which the co-reactant changes", "Thermal ALD from MoO2Cl2 and H2 and then NH3, in which the film or its face changes"], "conditions": "MoO2Cl2 at 10 Pa for 2 s, then H2 at 100 Pa for 10 s, then NH3 at 100 Pa for 10 s, each followed by 5 s in vacuum.", "method": {"slab": "The slab was cut from the crystal at rev-vdW-DF2's lattice (a = 4.244, c = 7.987 Å), and is 10.3 Å thick, with its lowest 67% of atoms held and Mo and N outermost. In rev-vdW-DF2 it had the lowest surface energy of 12 endings with the film's own formula, of 8 low-index faces that aren't polar, each in its smallest cell.", "dft": "Plane-wave PAW DFT in our DFT code. Each adsorbed fragment and each step was calculated alone on a slab about 11 to 14 Å wide. Learned potentials proposed poses and paths, and rev-vdW-DF2 gave the structures and the adsorbates' harmonic vibrations. r²SCAN+rVV10, optB88-vdW and RPBE are single points on those. optB88-vdW is close kin to rev-vdW-DF2, so their agreement shows little. RPBE has no dispersion, and can leave a molecule unbound on those structures, which acts as a false barrier to its landing, so its kinetics means little for bulky precursors.", "network": "The steps were listed by rule: the loss of each ligand, the scissions of small fragments, chosen transfers of H and of ligands, and the ways to volatile products. A step outside that list may be faster. A metal complex or silane that any of our cycles doses is taken only in the pose in which it lands, even where a step makes it on the face. Some have a form that is lower by 0.2 to about 2 eV, so such a step can be far too slow. On a nitride the metal can also take one NH3, or a fragment of it, which may have fewer H as ligands leave. It keeps that while its other ligands leave in one assumed order. The metal and its N then join a nitride as at a kink, bare or with one adsorbed O, or in the further run with one halogen, and nitrides can grow in every run. No N bridges two adsorbed metal atoms, and the slab's own N can be bonded to, but leaves only by way of the solid. An amine or a hydrazine gives the metal N only by breaking on the face. For crowding, species with only N, H and the metal count as a co-reactant's, whichever reactant brought their N.", "rates": "Harmonic transition-state theory, on the adsorbates' own modes less a saddle's lowest, with those under 50 cm⁻¹ raised to that, and ideal gases with their full entropy. There's no tunnelling, and equivalent paths count once. Diffusion and a molecule's landing in its adsorbed state are assumed to have no barrier. An atom joins or leaves a solid, with no barrier, as a bare adatom. On a flat face a lone one usually lies well above the solid, so the last ligand may leave more easily at a real step or island. A metal atom can also do so with one of the face's O, as at a kink, and in a further run with one halogen. Either can give etching, which may or may not be real. Where DFT's layers of a compound film's own elements, or of Al or Zn, gather into islands, atoms also pass straight between those and the solids, which can speed etching as well as growth, though a step's values are a lone adatom's. Other atoms first have to leave theirs.", "simulation": "Our own mean-field rate equations, with 15 sites a nm² and nothing fitted to measurements, ran from the clean face for up to 100 cycles. Residues can go on building up for thousands, so even a growth that isn't marked as still changing may later fall, or stop. By-products never return, one with a metal, Si or B but no C or H leaves no faster than its vapour pressure in that functional allows (where it isn't also a reactant, and the calculated solids and 100 Pa of O2 can make it up; RPBE's is often many powers of ten above the others', and can give false etching), and the face keeps its structure. In a cycle, residues stay on top and block the face, and a solid that their chemical potentials favour is only noted. The precursor was also run by itself, on the steps that all its cycles on this face share, and once more with its metal's carbides, nitrides, oxides and phosphides free to grow and one atomic layer of the film within reach. Any carbon of its own can also become graphite, with no barrier, in a third such run, and in no other. In those three its own O, and its N except on a nitride, are crowded as its other fragments are. No other solid has a surface of its own, so the model can miss the growth of an oxide that ends a real window. The cycles ended sooner only where they repeated exactly, or were very slow to integrate. Any others are marked as still changing if their deposit varied by over 5% plus 0.005 atoms a nm² in the last 30, unless they swing. A swing's mean can depend on the time steps. The metal and each calculated compound of the film's two elements can grow, with no barrier to nucleation or to mixing, though a bare metal atom reaches a compound only through its pure solid, and one atomic layer of the earlier film can react in each cycle, or in the whole of a reactant's run by itself. Many windows rest on that depth. Bare foreign adatoms that are under 1e-20 a site name no solid, unless the face also holds islands of them, or bare carbon chains.", "crowding": "A fragment's binding weakens as in DFT's layers of it, or of one with the same two or more atoms other than H, and steeply beyond the densest, which a small cell can make too sharp for a large ligand. Any other, and NH3, is raised by the layer's spreading pressure times its van der Waals footprint, and if it's volatile by at most its binding. Any attraction in DFT's layers is left out, unless single atoms gather into islands. A gas with a calculated vapour pressure counts as volatile above 1e-4 Pa, a sharp switch that can itself start or stop the growth. Only this cycle's own layers lend their curves, so another cycle on this face may crowd the same fragment differently. A molecule that may lie on top of the layer takes almost no room, so one that evaporates slowly can pile up past a layer. A metal complex's saddle is raised as its reactants are, and any other by the mean of its two sides. There are no hydrogen bonds between unlike species, so NH3 and H2O are hindered too much. In 5678 of our rev-vdW-DF2 calculations of a fragment or a saddle in a layer of another, made after this rule was chosen, the mean rise was 0.52 eV, and 0.80 eV by this rule, whose mean error was 0.50 eV (77% of the rises' mean size). 40% of those layers were of O, CO, Cl or F, and 75% on pure metals. A full layer can jam, since a step's products need their whole size in it, which can give a false lack of growth. Growth can be very sensitive to those sizes: making one residue 7% smaller cut one cycle's a hundredfold, and giving fragments that differ only in H their own sizes, in place of one, moved some onsets by over 200 K, in several functionals alike. The model also assumes that H crowds only H, that bare metal atoms crowd only each other, that a co-reactant's own O, N, halogen, Si, B, Al or Zn species crowd only each other (but for O beside a halide or oxide precursor), and that all the rest crowd each other. In DFT's layers those groups do crowd each other. The assumption stands in for a real layer's defects and for reactions on top of it, so the groups' amounts can add up to more than a real face holds. One further run has a single group."}, "checks_against_measurements": ["This model missed our pass mark against published processes (70% of each outcome right, and temperatures within 50 K, better than guessing their median and 75% in order). So did an earlier version, whose cases guided its changes. It ran at its own doses, on flat faces, and is fitted to no case, but wasn't built blind to any. Growth counted, self-limited or not, at any temperature that the paper tried, unless one foreign solid stayed favoured. The figures are rev-vdW-DF2's. Its new cases are too few for a pass. Of 6 processes that grew the metal, it grew it in 3, but all of those are just old cases with one more dose. In 6 that grew an oxide or a nitride, it grew no metal, but nothing else either. For 7 precursors, its temperatures of decomposition were a mean 219 K from the published ones (42% of the absolute temperature; +162 K with its sign), or 120 K (23%; +40 K) if their carbon can become graphite, against 85 K for guessing their median. Many of the published ones are only upper bounds, and one is disputed. On the old cases, which are no test of the changes, it grew the metal in 19 of the 24 that did (RPBE in 4, and rev-vdW-DF2 in 2 if every adsorbate crowds every other), and wrongly in 3 of the 11 that didn't. It was off by 78 K (16%; +58 K) in 18 lowest reported temperatures of growth, against 47 K for guessing, and by 267 K (50%; +255 K) in 8 of decomposition, or 126 K (24%; +37 K) with graphite, against 86 K. Temperatures outside 50 to 650 °C count as those ends, and without graphite 9 of the 15 precursors didn't decompose below 650 °C. Most of the processes that grew the metal burn the ligands of Ru, Rh or Ir, and none confirms the model's growth from a chloride, or of a silicide or an aluminide.", "The model also missed our pass mark on published processes for Co, Cu, Ni, Pt, W and four nitrides, with no silicide or aluminide among them. They were listed beforehand, but the model was then changed after runs on closely related cycles, and a few weren't calculated. In rev-vdW-DF2 it grew the metal in 13 of 15 that did (7 if every adsorbate crowds every other, and 4 in RPBE), though two of those were only a Cu precursor's own decomposition. The count stayed at 13 until more of nitrogen's steps were added, which made it 14, but that came after these results had been seen, so the gain is no test. It grew the metal in just 2 of 12 more that had been set aside as poorer tests. It grew a conducting nitride in 2 of 10 that did, and only from 450 °C. Of 28 that gave an oxide, another nitride or nothing, it wrongly grew the conductor in 11 (4 with that crowding), and nothing in 14. With O₂ or O₃ as the only co-reactant, all 12 processes of Co, Cu, Ni and W really gave oxides, but it gave the metal in 7. It was off by a mean 122 K (23% of the absolute temperature; +89 K with its sign) in 11 lowest reported temperatures of growth, most of all on the nitrides, against 79 K for guessing their median. In 11 temperatures of decomposition, many only bounds and none on Cu or Ni, it was off by 264 K (51%; +264 K), or 135 K (26%; +84 K) with graphite, against 66 K. Those figures count as 650 °C the 2 that didn't grow below that, and the 7 that didn't decompose (1 with graphite).", "Against the tabulated enthalpies of 26 whole reactions of 12 precursors (halides, carbonyls and RuO₄), for each molecule of precursor, the mean absolute error was 1.57 eV (47% of the mean size) in rev-vdW-DF2, 1.59 (47%) in r²SCAN+rVV10, 1.94 (57%) in optB88-vdW and 1.76 (52%) in RPBE. Every one was too far uphill in every method, so the methods' spread doesn't show this error. VASP repeated three of them in all but RPBE, and was a further 0.05 to 0.36 eV uphill (2% to 13% of the error). In rev-vdW-DF2, 93 differences between them of over 0.3 eV (5.1 on average) were 15% off, and 95% had the right sign. So rev-vdW-DF2 missed our pass mark (0.5 eV and 15%). For 3 that burn two precursors' ligands, the mean absolute error was 5.53 eV (8.9% of the mean size) in rev-vdW-DF2, 4.46 (7.1%) in r²SCAN+rVV10, 5.67 (9.1%) in optB88-vdW and 4.88 (7.8%) in RPBE. So rev-vdW-DF2 missed our pass mark (the same).", "Against 15 barriers of small molecules on Ru, Rh, Ir and NiAl, derived from measurements (three are those of functionals that match molecular beams, one of them RPBE), the mean absolute error was 0.41 eV (46% of the mean size) in rev-vdW-DF2, 0.50 (55%) in r²SCAN+rVV10, 0.35 (39%) in optB88-vdW and 0.16 (18%) in RPBE. On average rev-vdW-DF2 put the 7 from the gas 0.56 eV (77%) too low, the 5 splittings on the surface 0.29 eV (31%) too low and the 3 recombinations 0.28 eV (22%) too high. In rev-vdW-DF2, 29 differences between them of over 0.2 eV (0.87 on average) were 58% off, and 86% had the right sign. So rev-vdW-DF2 missed our pass mark (0.2 eV and 25%, with differences under 50% off and 85% right in sign). RPBE met it. Trends between faces are barely tested. No measured case had a halogen, a precursor or a large ligand, or was on Mo or a silicide.", "Against 9 binding energies of H, O and small molecules on Ru, Rh and Ir, derived from measurements, the mean absolute error was 0.33 eV (29% of the mean size) in rev-vdW-DF2, 0.49 (43%) in r²SCAN+rVV10, 0.33 (29%) in optB88-vdW and 0.29 (25%) in RPBE. In rev-vdW-DF2, all of them were too strong. RPBE's error is mostly that of NH₃ and two alkanes, which it binds too weakly or not at all. In rev-vdW-DF2, 7 differences between them of over 0.2 eV (0.61 on average) were 25% off, and 100% had the right sign. So rev-vdW-DF2 missed our pass mark (0.2 eV and 25%, with differences under 50% off and 85% right in sign). Trends between faces are barely tested. No measured case had a halogen, a precursor or a large ligand, or was on Mo or a compound."], "this_network": {"fragments": 75, "steps": {"with a saddle": 150, "with no saddle on their lowest proposed path": 4, "with an estimated top": 12, "dropped, since a fragment of theirs falls apart by itself": 2, "left out for want of a value": 7}, "layers": 10, "left_out_such_as": ["MoO2(HCl)(NH2)Cl* → MoO2(NH2)Cl* + HCl*", "MoO2(HCl)(NH)Cl* → MoO2(NH)Cl* + HCl*", "MoO2(HCl)(NH2)* → MoO2(NH2)* + HCl*", "MoO2(HCl)(NH)* → MoO2(NH)* + HCl*", "MoCl2* + H* → MoCl* + HCl*", "MoO2(NH3)Cl2* → MoO2(HCl)(NH2)Cl*"]}, "how_steps_are_given": "Each functional's list is the reaction energy and the barrier (electronic, in eV), and log10 of the rate constant per second at 200, 300 and 400 °C. All are for the bare face, and count from reactants that lie apart, so crowding changes them. A rate is the constant times each reactant's coverage, and a landing's is for one site at its dose's pressure. The bonds and the prefactor are rev-vdW-DF2's, and the prefactor goes with the electronic barrier at 300 °C. The lists of fastest steps rank only scissions, chosen transfers and desorption, and not additions or most other reverse steps, which may be faster.", "cycle": {"simulation": "rev-vdW-DF2's at 375 °C", "outcome": "self-limited growth, off the film's composition", "its mean cycle's balance for each Mo atom, to two figures, without traces but with side reactions, which an endless supply of gas can make huge": "MoO2Cl2(g) + 36 NH3(g) → MoN(s) + 51 H2(g) + 17 N2(g) + 2 HCl(g) + 2 H2O(g)", "route": "One closed route along that cycle's net flows, for one unit of MoN. Others run beside it, so its net reaction needn't be the balance.", "net": {"reaction": "MoO2Cl2(g) + 3/2 H2(g) + NH3(g) → MoN(s) + 2 HCl(g) + 2 H2O(g)", "electronic energy, and free energy at 200, 300 and 400 °C with each gas at 1 bar, in eV": {"rev-vdW-DF2": [0.21, 0.0, -0.06, -0.11], "r²SCAN+rVV10": [0.14, -0.07, -0.12, -0.18], "optB88-vdW": [0.47, 0.26, 0.2, 0.15], "RPBE": [1.11, 0.9, 0.84, 0.79]}, "agreement": "The functionals disagree on the sign at 300 °C, where they differ by up to 0.96 eV, or 315% of its mean size."}, "doses": [{"dose": "MoO2Cl2", "sum": "MoO2Cl2(g) → MoO2Cl2*", "steps": [{"step": "MoO2Cl2(g) → MoO2Cl2*", "rev-vdW-DF2": [-5.44, 0.0, 3.8, 3.7, 3.7], "r²SCAN+rVV10": [-6.04, 0.0, 3.8, 3.7, 3.7], "optB88-vdW": [-5.46, 0.0, 3.8, 3.7, 3.7], "RPBE": [-3.59, 0.0, 3.8, 3.7, 3.7]}]}, {"dose": "H2", "sum": "MoO2Cl2* + 5/2 H2(g) + 1/2 N* → 1/2 Mo2N(s) + HCl(g) + 2 H2O(g) + Cl*", "steps": [{"step": "MoO2Cl2* → MoO2Cl* + Cl*, with no saddle by assumption", "note": "Many starts of MoO2Cl2* fell apart as they relaxed on the learned potential PET-MAD, so the simulation lets it split and rejoin with no saddle, beside any path that has one. DFT didn't test that.", "reaction_energy_eV": {"rev-vdW-DF2": 0.34, "r²SCAN+rVV10": 0.4, "optB88-vdW": 0.33, "RPBE": 0.31}}, {"step": "H2(g) → H2*", "times": "5/2", "rev-vdW-DF2": [-0.58, 0.0, 5.8, 5.7, 5.7], "r²SCAN+rVV10": [-0.69, 0.0, 5.8, 5.7, 5.7], "optB88-vdW": [-0.55, 0.0, 5.8, 5.7, 5.7], "RPBE": [-0.33, 0.0, 5.8, 5.7, 5.7]}, {"step": "H2* → 2 H*", "times": "3/2", "rev-vdW-DF2": [-0.37, 0.18, 12.2, 12.4, 12.6], "r²SCAN+rVV10": [-0.29, 0.15, 12.5, 12.7, 12.8], "optB88-vdW": [-0.26, 0.19, 12.2, 12.4, 12.6], "RPBE": [-0.26, 0.17, 12.4, 12.6, 12.7], "bonds_at_the_saddle": "H–H 1.35 Å", "log10_prefactor": 14.0}, {"step": "MoO2Cl* + N* → MoO2NCl*", "rev-vdW-DF2": [0.34, 1.21, -0.2, 2.1, 3.7], "r²SCAN+rVV10": [0.14, 1.07, 1.3, 3.3, 4.7], "optB88-vdW": [0.29, 1.12, 0.8, 2.9, 4.3], "RPBE": [0.26, 1.03, 1.8, 3.7, 5.1], "bonds_at_the_saddle": "Mo–N 3.22 Å", "log10_prefactor": 12.7}, {"step": "MoO2NCl* → MoO2N* + Cl*", "rev-vdW-DF2": [-0.2, 0.13, 11.5, 11.7, 11.9], "r²SCAN+rVV10": [-0.13, 0.13, 11.5, 11.7, 11.9], "optB88-vdW": [-0.19, 0.12, 11.6, 11.8, 12.0], "RPBE": [-0.12, 0.12, 11.6, 11.8, 12.0], "bonds_at_the_saddle": "Mo–Cl 3.29 Å", "log10_prefactor": 12.9}, {"step": "MoO2N* → MoON* + O*", "rev-vdW-DF2": [0.74, 1.13, 1.2, 3.3, 4.8], "r²SCAN+rVV10": [0.83, 1.19, 0.6, 2.8, 4.4], "optB88-vdW": [0.72, 1.09, 1.7, 3.7, 5.1], "RPBE": [0.91, 1.27, -0.2, 2.2, 3.8], "bonds_at_the_saddle": "Mo–O 2.48 Å", "log10_prefactor": 13.3}, {"step": "MoON* → MoN(s) + O*, as at a kink, with no saddle by assumption", "reaction_energy_eV": {"rev-vdW-DF2": -0.82, "r²SCAN+rVV10": -0.78, "optB88-vdW": -0.75, "RPBE": -0.5}}, {"step": "H2* + Cl* → HCl* + H*", "rev-vdW-DF2": [1.62, 1.65, -2.6, 0.4, 2.4], "r²SCAN+rVV10": [1.8, 1.84, -4.6, -1.3, 1.0], "optB88-vdW": [1.7, 1.72, -3.3, -0.3, 1.9], "RPBE": [1.54, 1.57, -1.7, 1.0, 3.0], "bonds_at_the_saddle": "H–H 2.20 Å, H–Cl 1.32 Å", "log10_prefactor": 14.9}, {"step": "2 MoN(s) → Mo2N(s) + N*", "times": "1/2", "reaction_energy_eV": {"rev-vdW-DF2": -0.16, "r²SCAN+rVV10": -0.08, "optB88-vdW": -0.11, "RPBE": -0.35}}, {"step": "HCl* → HCl(g)", "rev-vdW-DF2": [0.44, 0.44, 9.8, 10.4, 10.9], "r²SCAN+rVV10": [0.52, 0.52, 8.9, 9.7, 10.3], "optB88-vdW": [0.47, 0.47, 9.5, 10.2, 10.7], "RPBE": [-0.04, 0.0, 13.0, 13.1, 13.1], "log10_prefactor": 14.3}, {"step": "H* + O* → OH*", "times": "4", "rev-vdW-DF2": [0.36, 1.14, 1.1, 3.2, 4.7], "r²SCAN+rVV10": [0.3, 1.18, 0.7, 2.9, 4.4], "optB88-vdW": [0.33, 1.15, 1.0, 3.1, 4.6], "RPBE": [0.22, 1.07, 1.8, 3.8, 5.2], "bonds_at_the_saddle": "O–H 1.39 Å", "log10_prefactor": 13.3}, {"step": "2 OH* → H2O* + O*", "times": "2", "note": "Its lowest proposed path had no saddle. Any further barrier is the height of a pose on that path over the lowest one.", "rev-vdW-DF2": [0.31, 0.31, 10.7, 11.4, 11.9], "r²SCAN+rVV10": [0.37, 0.37, 10.0, 10.8, 11.4], "optB88-vdW": [0.32, 0.32, 10.6, 11.3, 11.8], "RPBE": [0.25, 0.25, 11.3, 11.9, 12.3], "log10_prefactor": 14.1}, {"step": "H2O* → H2O(g)", "times": "2", "rev-vdW-DF2": [0.82, 0.82, 7.2, 8.6, 9.5], "r²SCAN+rVV10": [0.92, 0.92, 6.1, 7.7, 8.7], "optB88-vdW": [0.83, 0.83, 7.1, 8.5, 9.4], "RPBE": [0.35, 0.35, 12.3, 12.7, 13.0], "log10_prefactor": 15.8}]}, {"dose": "NH3", "sum": "1/2 Mo2N(s) + NH3(g) + Cl* → MoN(s) + H2(g) + HCl(g) + 1/2 N*", "steps": [{"step": "NH3(g) → NH3*", "rev-vdW-DF2": [-1.28, 0.0, 5.3, 5.2, 5.2], "r²SCAN+rVV10": [-1.35, 0.0, 5.3, 5.2, 5.2], "optB88-vdW": [-1.3, 0.0, 5.3, 5.2, 5.2], "RPBE": [-0.73, 0.0, 5.3, 5.2, 5.2]}, {"step": "MoO2(NH2)Cl2* → MoO2(NH2)Cl* + Cl*", "rev-vdW-DF2": [-1.18, 0.09, 11.9, 12.0, 12.2], "r²SCAN+rVV10": [-1.19, 0.08, 12.0, 12.2, 12.3], "optB88-vdW": [-1.16, 0.08, 12.1, 12.2, 12.3], "RPBE": [-0.93, 0.07, 12.1, 12.2, 12.3], "bonds_at_the_saddle": "Mo–Cl 3.15 Å", "log10_prefactor": 12.9}, {"step": "MoO2(NH2)Cl* → MoO2(NH)Cl* + H*", "rev-vdW-DF2": [0.46, 1.55, -1.3, 1.2, 3.0], "r²SCAN+rVV10": [0.48, 1.65, -2.4, 0.4, 2.3], "optB88-vdW": [0.5, 1.58, -1.7, 0.9, 2.8], "RPBE": [0.57, 1.61, -1.9, 0.7, 2.6], "bonds_at_the_saddle": "N–H 1.49 Å", "log10_prefactor": 14.9}, {"step": "MoO2(NH)Cl* + Cl* → MoO2(NH)Cl2*", "rev-vdW-DF2": [1.21, 1.33, -0.4, 2.1, 3.8], "r²SCAN+rVV10": [1.31, 1.43, -1.5, 1.2, 3.1], "optB88-vdW": [1.16, 1.28, 0.2, 2.5, 4.2], "RPBE": [0.91, 1.0, 3.1, 5.0, 6.3], "bonds_at_the_saddle": "Mo–Cl 3.34 Å", "log10_prefactor": 13.8}, {"step": "MoO2(NH)Cl2* → MoO2(HCl)NCl*", "note": "Its lowest proposed path had no saddle. Any further barrier is the height of a pose on that path over the lowest one.", "rev-vdW-DF2": [1.26, 1.26, 0.7, 3.0, 4.7], "r²SCAN+rVV10": [1.29, 1.29, 0.5, 2.8, 4.5], "optB88-vdW": [1.27, 1.27, 0.7, 3.0, 4.7], "RPBE": [1.17, 1.17, 1.7, 3.8, 5.4], "log10_prefactor": 14.1}, {"step": "MoO2(HCl)NCl* → MoO2NCl* + HCl*", "note": "Its top isn't a converged saddle, but is held where a learned potential's was.", "rev-vdW-DF2": [-0.14, 0.2, 9.9, 10.2, 10.5], "r²SCAN+rVV10": [-0.16, 0.19, 10.0, 10.3, 10.6], "optB88-vdW": [-0.11, 0.21, 9.7, 10.1, 10.4], "RPBE": [0.06, 0.09, 11.1, 11.2, 11.3], "log10_prefactor": 12.0}, {"step": "MoO2NCl* → MoO2Cl* + N*", "rev-vdW-DF2": [-0.34, 0.87, 4.0, 5.6, 6.8], "r²SCAN+rVV10": [-0.14, 0.93, 3.3, 5.0, 6.3], "optB88-vdW": [-0.29, 0.83, 4.4, 5.9, 7.0], "RPBE": [-0.26, 0.77, 5.1, 6.5, 7.5], "bonds_at_the_saddle": "Mo–N 3.22 Å", "log10_prefactor": 13.3}, {"step": "MoO2Cl* + Cl* → MoO2Cl2*, with no saddle by assumption", "note": "Many starts of MoO2Cl2* fell apart as they relaxed on the learned potential PET-MAD, so the simulation lets it split and rejoin with no saddle, beside any path that has one. DFT didn't test that.", "reaction_energy_eV": {"rev-vdW-DF2": -0.34, "r²SCAN+rVV10": -0.4, "optB88-vdW": -0.33, "RPBE": -0.31}}, {"step": "Mo2N(s) + N* → 2 MoN(s)", "times": "1/2", "reaction_energy_eV": {"rev-vdW-DF2": 0.16, "r²SCAN+rVV10": 0.08, "optB88-vdW": 0.11, "RPBE": 0.35}}, {"step": "HCl* → HCl(g)", "values": "as above"}, {"step": "2 H* → H2*", "rev-vdW-DF2": [0.37, 0.56, 6.6, 7.8, 8.6], "r²SCAN+rVV10": [0.29, 0.45, 7.8, 8.8, 9.4], "optB88-vdW": [0.26, 0.44, 7.8, 8.8, 9.4], "RPBE": [0.26, 0.42, 8.0, 8.9, 9.6], "bonds_at_the_saddle": "H–H 1.35 Å", "log10_prefactor": 12.7}, {"step": "H2* → H2(g)", "rev-vdW-DF2": [0.58, 0.58, 9.6, 10.5, 11.2], "r²SCAN+rVV10": [0.69, 0.69, 8.4, 9.5, 10.3], "optB88-vdW": [0.55, 0.55, 9.9, 10.7, 11.3], "RPBE": [0.33, 0.33, 12.3, 12.7, 13.0], "log10_prefactor": 15.6}, {"step": "MoO2Cl2* + NH2* → MoO2(NH2)Cl2*", "rev-vdW-DF2": [0.73, 1.25, 0.2, 2.5, 4.1], "r²SCAN+rVV10": [0.71, 1.25, 0.2, 2.5, 4.2], "optB88-vdW": [0.7, 1.22, 0.5, 2.8, 4.4], "RPBE": [0.48, 1.01, 2.7, 4.6, 5.9], "bonds_at_the_saddle": "Mo–N 2.84 Å", "log10_prefactor": 13.5}, {"step": "NH3* + O* → NH2* + OH*", "rev-vdW-DF2": [0.11, 0.2, 10.8, 10.9, 11.0], "r²SCAN+rVV10": [0.04, 0.15, 11.4, 11.4, 11.4], "optB88-vdW": [0.12, 0.22, 10.6, 10.8, 10.9], "RPBE": [0.17, 0.22, 10.4, 10.7, 10.8], "bonds_at_the_saddle": "N–H 1.38 Å, H–O 1.16 Å", "log10_prefactor": 12.7}, {"step": "OH* → H* + O*", "rev-vdW-DF2": [-0.36, 0.78, 6.7, 7.9, 8.7], "r²SCAN+rVV10": [-0.3, 0.88, 5.7, 7.0, 7.9], "optB88-vdW": [-0.33, 0.82, 6.2, 7.5, 8.3], "RPBE": [-0.22, 0.85, 5.9, 7.2, 8.1], "bonds_at_the_saddle": "O–H 1.39 Å", "log10_prefactor": 14.7}]}]}, "competing_reactions": {"fastest_steps_of_each_reactant_and_ligand": {"MoO2Cl2*": [{"step": "MoO2Cl2* → MoO2Cl* + Cl*, with no saddle by assumption", "values": "as above"}, {"step": "MoO2Cl2* → MoO2Cl* + Cl*", "rev-vdW-DF2": [0.34, 0.37, 9.1, 9.8, 10.2], "r²SCAN+rVV10": [0.4, 0.4, 9.0, 9.7, 10.2], "optB88-vdW": [0.33, 0.35, 9.3, 9.9, 10.4], "RPBE": [0.31, 0.36, 9.2, 9.8, 10.3], "bonds_at_the_saddle": "Mo–Cl 3.30 Å", "log10_prefactor": 13.0}, {"step": "MoO2Cl2* → MoOCl2* + O*", "rev-vdW-DF2": [1.11, 1.68, -4.2, -1.1, 1.1], "r²SCAN+rVV10": [1.22, 1.71, -4.6, -1.4, 0.8], "optB88-vdW": [1.08, 1.66, -4.0, -0.9, 1.2], "RPBE": [1.2, 1.66, -4.0, -0.9, 1.2], "bonds_at_the_saddle": "Mo–O 3.31 Å", "log10_prefactor": 13.7}, {"step": "MoO2Cl2* → MoO2Cl2(g)", "rev-vdW-DF2": [5.44, 5.44, -38.2, -28.2, -21.3], "r²SCAN+rVV10": [6.04, 6.04, -44.6, -33.5, -25.8], "optB88-vdW": [5.46, 5.46, -38.3, -28.4, -21.4], "RPBE": [3.59, 3.59, -18.4, -11.9, -7.4], "log10_prefactor": 19.6}], "H2*": [{"step": "H2* → 2 H*", "values": "as above"}, {"step": "H2* → H2(g)", "values": "as above"}, {"step": "H2* + O* → OH* + H*", "rev-vdW-DF2": [-0.01, 0.55, 7.3, 8.2, 8.9], "r²SCAN+rVV10": [0.01, 0.58, 7.0, 8.0, 8.7], "optB88-vdW": [0.07, 0.57, 7.0, 8.0, 8.7], "RPBE": [-0.04, 0.54, 7.4, 8.3, 9.0], "bonds_at_the_saddle": "H–H 0.94 Å, H–O 1.40 Å", "log10_prefactor": 13.1}], "NH3*": [{"step": "NH3* + O* → NH2* + OH*", "values": "as above"}, {"step": "NH3* + NH* → 2 NH2*", "rev-vdW-DF2": [0.03, 0.74, 5.2, 6.3, 7.1], "r²SCAN+rVV10": [-0.11, 0.61, 6.5, 7.4, 8.0], "optB88-vdW": [0.01, 0.73, 5.3, 6.4, 7.2], "RPBE": [0.04, 0.69, 5.6, 6.7, 7.4], "bonds_at_the_saddle": "N–H 1.39 Å, N–H 1.22 Å", "log10_prefactor": 12.8}, {"step": "NH3* + N* → NH2* + NH*", "rev-vdW-DF2": [-0.19, 0.85, 4.3, 5.6, 6.5], "r²SCAN+rVV10": [-0.21, 0.8, 4.8, 6.0, 6.9], "optB88-vdW": [-0.2, 0.87, 4.0, 5.3, 6.3], "RPBE": [-0.06, 0.88, 3.9, 5.3, 6.2], "bonds_at_the_saddle": "N–H 1.20 Å, N–H 1.45 Å", "log10_prefactor": 13.0}, {"step": "NH3* → NH3(g)", "rev-vdW-DF2": [1.28, 1.28, 2.6, 4.8, 6.3], "r²SCAN+rVV10": [1.35, 1.35, 1.9, 4.2, 5.7], "optB88-vdW": [1.3, 1.3, 2.5, 4.7, 6.2], "RPBE": [0.73, 0.73, 8.5, 9.7, 10.4], "log10_prefactor": 16.1}, {"step": "NH3* → NH2* + H*", "rev-vdW-DF2": [-0.25, 1.12, 2.8, 4.5, 5.7], "r²SCAN+rVV10": [-0.26, 1.17, 2.3, 4.1, 5.3], "optB88-vdW": [-0.2, 1.15, 2.4, 4.2, 5.4], "RPBE": [-0.05, 1.24, 1.5, 3.4, 4.8], "bonds_at_the_saddle": "N–H 1.48 Å", "log10_prefactor": 14.3}]}, "the_precursor_alone": {"about": "One dose and purge of the precursor on the clean face at 400 °C, in rev-vdW-DF2's simulation.", "gases_given_off_less_taken_up_per_nm2": {"MoO2Cl2(g)": -3.0, "MoOCl3(g)": 0.011}, "left_on_each_nm2": {"N*": 5.0, "MoO2Cl2*": 3.0}, "one_of_its_routes": "MoO2Cl2(g) → MoO2Cl2*", "steps": [{"step": "MoO2Cl2(g) → MoO2Cl2*", "values": "as above"}]}, "by_thermodynamics": {"about": "Each reactant's most favourable overall reaction by itself or with the film, whatever its rate, among the calculated solids and this network's gases, by rev-vdW-DF2's free energy at 300 °C.", "MoO2Cl2": {"reaction": "Mo2N(s) + MoO2Cl2(g) → MoCl2(s) + MoO2(s) + MoN(s)", "electronic energy, and free energy at 200, 300 and 400 °C with each gas at 1 bar, in eV": {"rev-vdW-DF2": [-2.44, -1.18, -0.93, -0.69], "r²SCAN+rVV10": [-2.93, -1.68, -1.43, -1.18], "optB88-vdW": [-2.72, -1.46, -1.22, -0.97], "RPBE": [-0.62, 0.64, 0.89, 1.13]}, "agreement": "The functionals disagree on the sign at 300 °C, where they differ by up to 2.32 eV, or 208% of its mean size."}, "H2": "none", "NH3": {"reaction": "Mo2N(s) + NH3(g) → 2 MoN(s) + 3/2 H2(g)", "electronic energy, and free energy at 200, 300 and 400 °C with each gas at 1 bar, in eV": {"rev-vdW-DF2": [-0.3, -0.66, -0.67, -0.69], "r²SCAN+rVV10": [-0.24, -0.6, -0.61, -0.63], "optB88-vdW": [-0.39, -0.75, -0.76, -0.78], "RPBE": [0.36, 0.0, -0.01, -0.03]}, "agreement": "The functionals agree on the sign at 300 °C, where they differ by up to 0.75 eV, or 146% of its mean size."}}, "decomposition_in_the_gas": {"method": "Single points in Gaussian bases in our DFT code, on PBE0-D3(BJ) structures, for the single steps that a search with the learned potential OrbMol-v2 found likeliest. Saddles have transition-state theory's rates, and bonds that break without one a ceiling, from rejoining at every collision. The rates are for 10 Pa of the vapour in 100 Pa of N2, and are forward ones alone, so less is lost where the products rejoin. Surfaces, chains and routes of several steps aren't counted, and can be far faster. Against 5 measured rates of silanes' and aluminium alkyls' eliminations at high pressure, the rates were off by a mean factor of 18.1 in ωB97M-V, 19.8 in PBE0-D3(BJ) and 86.0 in r²SCAN-D4. As free-energy barriers, in ωB97M-V, 8 differences between them of over 0.2 eV (0.68 on average) were 29% off, and 100% had the right sign. So ωB97M-V missed our pass mark (tenfold, with differences under 50% off and 85% right in sign). No transition metal's rate was checked, nor the slowing at low pressure. These rates aren't in the simulation.", "MoO2Cl2": {"fastest_at_400_°C": "MoO2Cl2 → MoO2Cl + Cl", "log10 of a ceiling on the calculated channels' forward rate per second at 200, 300 and 400 °C": {"ωB97M-V": [-27.8, -20.4, -15.4], "PBE0-D3(BJ)": [-28.8, -21.3, -16.1], "r²SCAN-D4": [-30.6, -22.7, -17.2], "ωB97M(2)": [-29.0, -21.4, -16.2], "CCSD(T)": [-27.8, -20.5, -15.4]}}, "H2": {"fastest_at_400_°C": "H2 → 2 H", "log10 of a ceiling on the calculated channels' forward rate per second at 200, 300 and 400 °C": {"ωB97M-V": [-39.8, -31.6, -25.8], "PBE0-D3(BJ)": [-38.0, -30.1, -24.5], "r²SCAN-D4": [-39.4, -31.3, -25.6], "ωB97M(2)": [-39.8, -31.6, -25.8], "CCSD(T)": [-40.2, -31.9, -26.1]}}, "NH3": {"fastest_at_400_°C": "NH3 → NH2 + H", "log10 of a ceiling on the calculated channels' forward rate per second at 200, 300 and 400 °C": {"ωB97M-V": [-38.2, -29.6, -23.6], "PBE0-D3(BJ)": [-36.8, -28.6, -22.7], "r²SCAN-D4": [-36.3, -28.1, -22.3], "ωB97M(2)": [-38.4, -29.8, -23.8], "CCSD(T)": [-37.9, -29.4, -23.5]}}}}, "simulated_growth": {"about": "Simulated every 25 °C. Growth is the metal's atoms a nm² in the last cycle, and counts from 0.15. It's unlimited, as in chemical vapour deposition, if it's over 30 or if a dose of the precursor by itself still deposits over a quarter as much after 200 to 1,900 s of it, on the shared steps, which lack any traps or routes that this cycle's add. That deposit may then still be changing, by tenfold or more. What one reactant deposits otherwise is named at about that share, and etching is a net loss of the metal. Such rates assume an endless supply of gas. Self-limited growth needn't be saturated, since the cycle may clear the residues that stop a reactant by itself. A window is where growth is self-limited, the metal's share of the deposit is within 9 at.% of the film's, the precursor doesn't go on depositing with its residues, and no foreign solid is named. One is named only if it's favoured at the end of every dose (in unlimited growth, of the precursor's), among the elements and the incomplete set of compounds, nearly all binary, that were calculated. The face also has to hold over one atom a nm² of each of its foreign elements, even if only in whole ligands, so a solid may be favoured within a window too. Of several, the one that gains most for each of its atoms is named, though another may be more stable. Where the cycles swing, and no solid passes that test in all of them, one that passes it in over half of them is named. All four functionals put every checked deposition from a halide, a carbonyl or RuO4 too far uphill, by about half of its enthalpy's mean size, so a lack of growth, or etching, may be false even where they agree.", "doubt": "On a nitride the model has only some of the states through which a real cycle may run, and the metal has to lose its halogens and organic ligands before it joins the film. That can decide the outcome, so a lack of growth may be false. In rev-vdW-DF2 a deposit of another composition grows at 350 to 650 °C, which doesn't count as the film. At 350 °C the solids gain 1.0 N for each Mo. MoO2Cl or MoOCl2 leaves as fast as its vapour pressure in the model allows at 450 °C in rev-vdW-DF2; 350 and 500 to 525 °C in r²SCAN+rVV10; 350 and 475 to 525 °C in optB88-vdW. That rate is an upper bound, and the pressure can be several powers of ten off, so any etching, onset or end of growth there is unsure. At 375 to 400 °C in rev-vdW-DF2; 400 °C in r²SCAN+rVV10; 375 °C in optB88-vdW the cycles don't settle, but swing, and their mean is given. Such swings need the model's uniform layer, and may not be real. Near or below the simulated amounts of N*, DFT's layers rebuild the face or react, so their saturation is unsure, and a real face may go on reacting.", "rev-vdW-DF2": {"outcomes": {"50 to 325 °C": "no growth of Mo2N", "350 to 625 °C": "self-limited growth, off the film's composition", "650 °C": "self-limited growth, off the film's composition; a dose converts or removes nearly all of the main solid within reach, so the amounts may depend on that assumed depth"}, "°C": [100, 150, 200, 250, 300, 350, 400], "Mo in a cycle": [0, 0, 0, 0, 0.021, 0.2, 0.69], "N in a cycle": [0, 0, 0, 0, 0.021, 0.2, 0.69], "Mo from the precursor alone": [0, 0, 0, 0, 0, 0, 0], "still_changing_in_the_last_cycle": "50 °C", "where_the_layer_swings_from_cycle_to_cycle_so_that_the_last_ones'_mean_is_given": "300 and 375 to 400 °C", "at_325_°C_where_the_cycles_give_no_growth": {"left_on_each_nm2": {"N*": 11, "MoO2Cl2*": 1.9, "MoO2NCl*": 0.79, "Cl*": 0.75}, "most_limiting_step": "MoO2N* → MoON* + O*, in the dose and purge of NH3. Its barrier on the bare face is 1.13 eV. Made ten times faster both ways, it raises the growth a few cycles later from 0.077 to 0.17, the most of 26 tried that pile up no residue. Over the last 20 of 200 more cycles the mean growth is 0.17 with that haste, and 0.077 without."}}, "r²SCAN+rVV10": {"outcomes": {"50 °C": "no growth of Mo2N, with solid MoO2 favoured", "75 to 375 °C": "no growth of Mo2N", "400 to 425 °C": "self-limited growth, off the film's composition; a dose converts or removes nearly all of the main solid within reach, so the amounts may depend on that assumed depth", "450 to 650 °C": "self-limited growth, off the film's composition"}, "°C": [100, 150, 200, 250, 300, 350, 400], "Mo in a cycle": [0, 0, 0, 0, 0, 0.032, 0.8], "N in a cycle": [0, 0, 0, 0, 0, 0.032, 0.8], "Mo from the precursor alone": [0, 0, 0, 0, 0, 0, 0], "still_changing_in_the_last_cycle": "75 °C", "where_the_layer_swings_from_cycle_to_cycle_so_that_the_last_ones'_mean_is_given": "400 to 425 °C", "at_375_°C_where_the_cycles_give_no_growth": {"left_on_each_nm2": {"N*": 11, "MoO2Cl2*": 2.3, "MoO2NCl*": 0.59, "Cl*": 0.29}, "most_limiting_step": "OH* → H* + O*, in the dose and purge of NH3. Its barrier on the bare face is 0.88 eV. Made ten times faster both ways, it raises the growth a few cycles later from 0.14 to 0.23, the most of 24 tried that pile up no residue. Over the last 20 of 200 more cycles the mean growth is 0.28 with that haste, and 0.14 without."}}, "optB88-vdW": {"outcomes": {"50 °C": "no growth of Mo2N, with solid MoO2 favoured", "75 to 325 °C": "no growth of Mo2N", "350 to 600 °C": "self-limited growth, off the film's composition", "625 to 650 °C": "self-limited growth, off the film's composition; a dose converts or removes nearly all of the main solid within reach, so the amounts may depend on that assumed depth"}, "°C": [100, 150, 200, 250, 300, 350, 400], "Mo in a cycle": [0, 0, 0, 0, 0.0064, 0.16, 0.65], "N in a cycle": [0, 0, 0, 0, 0.0064, 0.16, 0.65], "Mo from the precursor alone": [0, 0, 0, 0, 0, 0, 0], "where_the_layer_swings_from_cycle_to_cycle_so_that_the_last_ones'_mean_is_given": "375 and 425 °C", "at_325_°C_where_the_cycles_give_no_growth": {"left_on_each_nm2": {"N*": 11, "MoO2Cl2*": 2.4, "Cl*": 0.6, "MoO2NCl*": 0.43}, "most_limiting_step": "MoO2(HCl)NCl* → MoO2NCl* + HCl*, in the dose and purge of NH3. Its barrier on the bare face is 0.21 eV. Made ten times faster both ways, it raises the growth a few cycles later from 0.05 to 0.26, the most of 23 tried that pile up no residue. Over the last 20 of 200 more cycles the mean growth is 0.26 with that haste, and 0.05 without."}}, "RPBE": {"outcomes": {"50 to 350 °C": "no growth of Mo2N", "375 to 475 °C": "self-limited growth, off the film's composition", "500 °C": "self-limited growth, off the film's composition; a dose converts or removes nearly all of the main solid within reach, so the amounts may depend on that assumed depth", "525 °C": "self-limited growth", "550 °C": "etching", "575 to 650 °C": "etching; a dose converts or removes nearly all of the main solid within reach, so the amounts may depend on that assumed depth"}, "°C": [100, 150, 200, 250, 300, 350, 400], "Mo in a cycle": [0, 0, 0, 0, 0.019, 0.1, 0.3], "N in a cycle": [0, 0, 0.011, 0, 0.019, 0.1, 0.3], "Mo from the precursor alone": [0, 0, 0, 0, 0, -0.0082, -0.039], "at_350_°C_where_the_cycles_give_no_growth": {"left_on_each_nm2": {"N*": 11, "MoO2N*": 3.1, "Cl*": 0.55, "MoO2NCl*": 0.2}, "most_limiting_step": "2 OH* → H2O* + O*, in the dose and purge of H2. Its barrier on the bare face is 0.25 eV. Made ten times faster both ways, it raises the growth a few cycles later from 0.1 to 0.38, the most of 20 tried that pile up no residue. Over the last 20 of 200 more cycles the mean growth is 0.37 with that haste, and 0.1 without."}}, "rev-vdW-DF2, if every adsorbate crowds every other": {"50 to 100 °C": "no growth of Mo2N", "125 to 225 °C": "no growth of Mo2N, with solid MoO2 favoured", "250 to 450 °C": "no growth of Mo2N", "475 to 575 °C": "self-limited growth, off the film's composition", "600 to 650 °C": "self-limited growth, off the film's composition; a dose converts or removes nearly all of the main solid within reach, so the amounts may depend on that assumed depth"}, "rev-vdW-DF2, if a metal atom can join or leave the film with one halogen, as at a kink": {"50 to 325 °C": "no growth of Mo2N", "350 to 625 °C": "self-limited growth, off the film's composition", "650 °C": "self-limited growth, off the film's composition; a dose converts or removes nearly all of the main solid within reach, so the amounts may depend on that assumed depth"}}, "one_simulated_cycle": {"about": "The mean of the last 27 of the 100 cycles, which swing, of rev-vdW-DF2's simulation at 375 °C, on each nm². Only the largest amounts are given.", "doses": [{"dose": "MoO2Cl2", "gases_given_off_less_taken_up": {"MoO2Cl2(g)": -0.68, "N2(g)": 0.57, "MoOCl3(g)": 0.02}, "left_after_its_purge": {"N*": 11, "MoO2Cl2*": 2.7, "Cl*": 0.44, "O*": 0.4}, "change_in_solids": {"MoN(s)": 0.032}}, {"dose": "H2", "gases_given_off_less_taken_up": {"H2(g)": -9.5, "NH3(g)": 5.5, "H2O(g)": 1.1, "HCl(g)": 0.23}, "left_after_its_purge": {"N*": 5.7, "MoO2Cl2*": 2.4, "Cl*": 0.89}, "change_in_solids": {"MoN(s)": -0.46, "Mo2N(s)": 0.4}}, {"dose": "NH3", "gases_given_off_less_taken_up": {"H2(g)": 37, "NH3(g)": -25, "N2(g)": 8.8, "HCl(g)": 0.82, "MoO2Cl2(g)": 0.12, "H2O(g)": 0.0079}, "left_after_its_purge": {"N*": 11, "Cl*": 1.6, "MoO2NCl*": 1.1, "MoO2Cl2*": 0.94, "O*": 0.32, "MoO2N*": 0.098}, "change_in_solids": {"MoN(s)": 0.97, "Mo2N(s)": -0.4}}]}, "simulated_window_up_to_400_°C": {"rev-vdW-DF2": "none", "r²SCAN+rVV10": "none", "optB88-vdW": "none", "RPBE": "none", "agreement": "No functional has one.", "rev-vdW-DF2, if every adsorbate crowds every other": "none", "rev-vdW-DF2, if the steps whose tops weren't found have no barrier": "none", "rev-vdW-DF2, if a metal atom can join or leave the film with one halogen, as at a kink": "none", "self-limited growth, without the window's other conditions": {"rev-vdW-DF2": "350 to 400 °C", "r²SCAN+rVV10": "400 °C", "optB88-vdW": "350 to 400 °C", "RPBE": "375 to 400 °C"}}}